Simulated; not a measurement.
{"what": "The passage of one Pt atom through monolayer 1T-HfSe₂ with two Se vacancies, one in each face and as close as they can be.", "series": ["Metals through monolayer 1T-HfSe₂ with two Se vacancies, one in each face and as close as they can be (the metal changes)", "Pt through openings in monolayer 1T-HfSe₂ (the opening changes)", "Pt through sheets with two chalcogen vacancies, one in each face and as close as they can be (the sheet changes)"], "method": "Plane-wave PAW DFT in our DFT code, with a smooth cutoff about 570 eV, Gaussian smearing of 0.01 eV, a dipole correction and a search for lower electronic states at each minimum and top. Structures, and every value that names no other method, are from r²SCAN+rVV10 on Γ alone, at its own lattice constant. The values of HSE06+rVV10, rev-vdW-DF2, RPBE are single points at those structures, and not their own minima or saddles. HSE06's rVV10 has our DFT code's own fitted damping. RPBE has no dispersion. Each value under energies includes the change that r²SCAN+rVV10 gave on a Γ-centred 3×3 k-mesh. The periodic cell is neutral, with one guest, and the sheet free-standing, with no substrate, metal film or field. Energies are static, with no zero-point or thermal terms, and with collinear spin and no spin–orbit coupling.", "search": "The learned potential PET-MAD-S 1.6 proposed the structures: it dropped the atom on up to ten spots of each face (or of one, where they're alike) and put it at 16 random places in the sheet, all within 3.5 Å of the defect's middle, and relaxed 4 ways through, of which 1 had its minima relaxed in DFT. The minima and tops given here were then relaxed in r²SCAN+rVV10, with every atom free and the cell fixed, the tops by a climbing elastic band. The atom was also dropped into the widest channel in r²SCAN+rVV10 itself. The path is the lowest over all those hops, which may be joined through copies by symmetry. Hops that looked far lower than the highest weren't climbed. No path was tried on which the atom stays behind in place of one of the sheet's, so a lower route may exist.", "lab_check": "The barriers are unchecked, as we found no measured one for a metal's passage through a known opening. Against related measurements, mostly on supported sheets or bulk crystals, r²SCAN+rVV10 missed two of our marks. Taking a top under the free atom's energy plus 0.3 eV as passable, it gave 4 of 5 reported outcomes (3 of them inferred with DFT's help), but not the only one that was blocked, Au at bilayer silica. For K on graphene it gave a binding 46% (0.46 eV) stronger, and a height just over 7% lower, than those on graphite, against marks of 25% and 7%. It met our marks on 6 bond lengths in graphene's holes (1.2% off on average; 4 are EXAFS fits of N-doped carbon powders) and on adatoms' sites and magnetism (5 of 6 right, but not Co's site).", "known_errors": "The search can miss a lower path or minimum. A second one, with other random starts and twice the effort, moved 5 of 58 random cases' barriers by over 0.1 eV: one down by 0.4 eV (53%), and four up by 8 to 14%. Another learned potential led DFT to a barrier over 0.1 eV lower in 2 of 27 (by 4 to 5%), and to such a deeper minimum in 1 of 28 (by 7% of its binding). Cells about twice as large moved 10 barriers by 0.05 eV on average (1.5% of their mean, but 45% of the smallest), and their binding energies by up to 7%, though the cases that depend most on the k-mesh weren't among them. In 4 cases VASP, on the same structures, differed by up to 0.02 eV in the barrier (at most 8%) and up to 0.13 eV in the binding energy (29% of that one).", "definitions": "A minimum counts if the guest has pulled none of the sheet's atoms from its place and lies within 4.3 Å of the defect's axis, or else only where no other was found. A landing is the lowest such one that an atom dropped from that side relaxed into, which can lie within the sheet, or at which the proposed paths stopped at over 2.1 Å from the middle on that side, if the way from there has the same top. A barrier is the path's top over that landing, so it leaves out the energy to get away again afterwards. The binding energy is the free atom's and the empty sheet's, less that of the deepest minimum that counts, which needn't lie on the path. A height is over the sheet's middle plane, as that lies about the atom. The solid metal is fcc Pt.", "doubts": ["Some of these results are doubtful; see the notes after them."], "empty_sheet": {"cell": "Hf16Se30", "unstrained_lattice_constant_A": 3.755, "faces_are_alike": true, "widest_straight_channel_radius_to_the_nuclei_A": 2.28, "cell_moment_muB": {"r²SCAN+rVV10": 2.0, "HSE06+rVV10": 2.0, "rev-vdW-DF2": 2.0, "RPBE": 2.0}, "about_the_moments": "On the finer k-mesh r²SCAN+rVV10 gives the cell 1.78 μB, so these moments, and the splitting of any levels, come partly from the coarser one.", "highest_filled_and_lowest_empty_level_from_the_upper_vacuum_eV": {"r²SCAN+rVV10": [-4.89, -4.8], "HSE06+rVV10": [-4.94, -4.68]}, "about": "This is the lowest form that was found from starts near the plain cut. One whose atoms have hopped to other sites could be lower.", "largest_move_as_the_opening_relaxed_A": 0.4}, "free_atom_moment_muB": {"r²SCAN+rVV10": 2.0, "HSE06+rVV10": 2.0, "rev-vdW-DF2": 2.0, "RPBE": 2.0}, "outcome": "In r²SCAN+rVV10 the opening holds the atom 3.1 eV more tightly than the perfect sheet does, so getting away costs more than passing.", "energies": {"barrier_from_above_eV": {"r²SCAN+rVV10": 0.97, "HSE06+rVV10": 0.96, "rev-vdW-DF2": 0.95, "RPBE": 1.1}, "binding_energy_eV": {"r²SCAN+rVV10": 7.8, "HSE06+rVV10": 7.38, "rev-vdW-DF2": 7.53, "RPBE": 6.48}, "top_over_the_free_atom_eV": {"r²SCAN+rVV10": -6.83, "HSE06+rVV10": -6.42, "rev-vdW-DF2": -6.58, "RPBE": -5.38}, "deepest_minimum_over_the_solid_metal_eV": {"r²SCAN+rVV10": -1.69}, "top_over_the_solid_metal_eV": {"r²SCAN+rVV10": -0.72}, "deepest_minimum_over_an_adatom_on_the_perfect_sheet_eV": {"r²SCAN+rVV10": -3.09, "HSE06+rVV10": -2.78, "rev-vdW-DF2": -2.8, "RPBE": -2.76}, "top_over_an_adatom_on_the_perfect_sheet_eV": {"r²SCAN+rVV10": -2.13, "HSE06+rVV10": -1.82, "rev-vdW-DF2": -1.86, "RPBE": -1.66}}, "agreement": {"barrier_from_above": "The 4 functionals span 0.15 eV (15% of r²SCAN+rVV10's value), and agree on the sign.", "binding_energy": "The 4 functionals span 1.32 eV (17% of r²SCAN+rVV10's value), and agree on the sign.", "top_over_the_free_atom": "The 4 functionals span 1.45 eV (21% of r²SCAN+rVV10's value), and agree on the sign."}, "rates": {"about": "log₁₀ of the passages a second of an atom at the upper landing, by Arrhenius's law with an assumed, and not calculated, attempt frequency of 10¹³ per second. It leaves out getting away on the far side, and the atom's leaving by easier ways.", "at_100_C": {"r²SCAN+rVV10": -0.1, "HSE06+rVV10": 0.0, "rev-vdW-DF2": 0.2, "RPBE": -1.9, "spread_in_decades": 2.0}, "at_400_C": {"r²SCAN+rVV10": 5.7, "HSE06+rVV10": 5.8, "rev-vdW-DF2": 5.9, "RPBE": 4.8, "spread_in_decades": 1.1}}, "landing_from_above": {"height_A": 1.41, "nearest_neighbours_A": {"Hf": [2.62, 2.62, 2.64]}, "guest_hirshfeld_moment_muB": 0.0, "guest_bader_charge_e": -1.04, "largest_move_of_a_sheet_atom_A": 0.39, "cell_moment_muB": {"r²SCAN+rVV10": 0.0, "HSE06+rVV10": 0.0, "rev-vdW-DF2": 0.0, "RPBE": 0.0}, "highest_filled_and_lowest_empty_level_from_the_upper_vacuum_eV": {"r²SCAN+rVV10": [-4.87, -4.75], "HSE06+rVV10": [-4.92, -4.63]}}, "top_of_the_path": {"height_A": -0.19, "nearest_neighbours_A": {"Hf": [2.52, 2.52, 2.6]}, "guest_hirshfeld_moment_muB": 0.01, "guest_bader_charge_e": -1.12, "largest_move_of_a_sheet_atom_A": 0.21, "cell_moment_muB": {"r²SCAN+rVV10": 0.0, "HSE06+rVV10": 0.0, "rev-vdW-DF2": 0.0, "RPBE": 0.0}, "about_the_moments": "On the finer k-mesh r²SCAN+rVV10 gives the cell 0.22 μB, so these moments, and the splitting of any levels, come partly from the coarser one.", "highest_filled_and_lowest_empty_level_from_the_upper_vacuum_eV": {"r²SCAN+rVV10": [-5.01, -4.89], "HSE06+rVV10": [-5.05, -4.77]}, "energy_of_bending_the_sheet_alone_eV": 0.48}, "path": {"about": "From above to below, in r²SCAN+rVV10, without the finer mesh. Energies count from the landing from above, and the images' include the smearing's entropy.", "steps": [{"minimum_eV": 0.0, "height_A": 1.41, "nearest_neighbours_A": {"Hf": [2.62, 2.62, 2.64]}}, {"hop": "climbed", "top_eV": 1.13, "images_height_A": [1.41, 1.2, 0.98, 0.91, 0.66, -0.19, -1.02, -1.41], "images_eV": [0.0, 0.2, 0.61, 0.49, 0.61, 1.13, 0.37, 0.0], "images_cell_moment_muB": [0, 0, 0, 0, 0, 0, 0, 0], "its_dips_relaxed": [{"minimum_eV": 0.44, "height_A": 0.9, "nearest_neighbours_A": {"Hf": [2.55, 2.56, 2.74], "Se": [2.63, 2.63]}}]}, {"minimum_eV": 0.0, "height_A": -1.41, "nearest_neighbours_A": {"Hf": [2.62, 2.62, 2.64]}}], "crosses_this_far_from_the_axis_A": 0.9}, "structures": {"about": "Cartesian positions in Å, from r²SCAN+rVV10, of the guest and of 24 of the sheet's atoms about its way.", "cell": [[15.019, 0.0, 0.0], [-7.51, 13.007, 0.0], [0.0, 0.0, 17.0]], "empty": ["Hf -1.10 1.91 0.00", "Hf -2.87 4.96 0.00", "Se -0.92 3.84 1.60", "Se -2.86 2.72 -1.60", "Hf 2.87 -4.96 0.00", "Hf 1.10 -1.91 0.00", "Se 2.86 -2.72 1.60", "Se 0.92 -3.84 -1.60", "Hf 3.10 1.79 -0.24", "Se 4.64 0.57 1.47", "Se 2.68 -0.51 -1.49", "Hf 0.95 4.90 -0.06", "Se 2.81 3.73 1.47", "Se 0.90 2.58 -1.49", "Hf 4.72 -1.63 -0.06", "Se -4.85 -2.80 1.69", "Hf -4.72 1.63 0.06", "Se -2.68 0.51 1.49", "Se -4.64 -0.57 -1.47", "Hf -0.95 -4.90 0.06", "Se 0.95 -5.95 1.60", "Hf -3.10 -1.79 0.24", "Se -0.90 -2.58 1.49", "Se -2.81 -3.73 -1.48"], "landing_from_above": ["Pt 0.91 0.52 1.41", "Hf -0.90 1.91 0.11", "Hf -2.87 4.93 -0.04", "Se -0.92 3.90 1.62", "Se -2.78 2.69 -1.52", "Hf 2.84 -4.95 -0.05", "Hf 1.20 -1.73 0.11", "Se 2.92 -2.74 1.62", "Se 0.94 -3.76 -1.52", "Hf 2.79 1.61 -0.08", "Se 4.64 0.52 1.51", "Se 2.79 -0.57 -1.62", "Hf 0.98 4.94 -0.09", "Se 2.77 3.76 1.51", "Se 0.90 2.70 -1.62", "Hf 4.77 -1.62 -0.09", "Se -4.87 -2.81 1.73", "Hf -4.70 1.63 0.04", "Se -2.67 0.50 1.47", "Se -4.62 -0.57 -1.47", "Hf -0.94 -4.89 0.03", "Se 0.95 -5.95 1.57", "Hf -3.13 -1.80 0.27", "Se -0.90 -2.56 1.47", "Se -2.80 -3.72 -1.47"], "top_of_the_path": ["Pt -0.81 -0.47 -0.19", "Hf -1.14 2.03 -0.14", "Hf -2.88 4.98 0.04", "Se -0.92 3.87 1.61", "Se -2.98 2.82 -1.65", "Hf 2.87 -4.98 0.04", "Hf 1.19 -2.00 -0.14", "Se 2.89 -2.73 1.61", "Se 0.95 -3.99 -1.65", "Hf 3.07 1.77 -0.30", "Se 4.60 0.58 1.46", "Se 2.77 -0.53 -1.55", "Hf 0.96 4.93 -0.04", "Se 2.80 3.69 1.46", "Se 0.92 2.66 -1.55", "Hf 4.75 -1.64 -0.04", "Se -4.84 -2.80 1.74", "Hf -4.73 1.61 0.02", "Se -2.82 0.65 1.55", "Se -4.64 -0.59 -1.46", "Hf -0.97 -4.90 0.02", "Se 0.94 -5.97 1.58", "Hf -3.02 -1.75 0.29", "Se -0.84 -2.77 1.55", "Se -2.83 -3.72 -1.46"]}, "notes_on_the_results": {"doubts": ["The finer k-mesh moved r²SCAN+rVV10's barrier from 1.13 to 0.97 eV, so it probably depends on the cell's size too. On that mesh the guest leaves a band partly filled, which at this coverage costs an energy that a lone atom wouldn't pay."]}, "run_times": ["relaxation with r²SCAN+rVV10 in our DFT code (3 atoms): 8 s on 8 vCPUs (AMD EPYC).", "starting structures, relaxed by the learned potential PET-MAD-S 1.6 (46 atoms): 51 s on 4 vCPUs (AMD EPYC).", "r²SCAN+rVV10 relaxations in our DFT code, with searches for lower electronic states, 23 runs (46 to 47 atoms): 120 to 1,151 s each on 16 vCPUs (AMD EPYC, Intel Xeon).", "a search for resting places and paths, by the learned potential PET-MAD-S 1.6 (47 atoms): 174 s on 8 vCPUs (AMD EPYC).", "r²SCAN+rVV10 climbing elastic band in our DFT code, with a search for lower electronic states at its top (47 atoms): 728 s on 16 vCPUs (AMD EPYC).", "single points in our DFT code, with searches for lower electronic states, by r²SCAN+rVV10, rev-vdW-DF2, RPBE, 4 runs (1 to 47 atoms): 229 to 1,689 s each on 16 vCPUs (AMD EPYC, Intel Xeon).", "HSE06+rVV10 single point in our DFT code, started from r²SCAN+rVV10's, with searches for lower electronic states, 4 runs (1 to 47 atoms): 45 to 77 s each on one H200.", "single points in our DFT code, with searches for lower electronic states, by r²SCAN+rVV10 (46 atoms): 196 s on 16 vCPUs (AMD EPYC).", "r²SCAN+rVV10 relaxation of the solid metal in our DFT code (1 atoms): 10 s on 8 vCPUs (AMD EPYC)."]}